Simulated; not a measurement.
{"formula": "YNbGe", "space_group": "I4/mmm", "property": "magnetic moments under pressure", "method": {"name": "r²SCAN, from cells of slightly less and more volume with the shape and atoms relaxed, at 0 K", "program": "dft", "known_error": "In our tests of r²SCAN on three strongly magnetic metals, the net moment's fall with pressure was within 12% of the measured one in two of them, but three times too small in YFe₂, and in 29 crystals whose d ln m/d ln V was 1 or more, another meta-GGA found no magnetic order in half, and typically differed by a factor of two in the rest."}, "notes": ["The remaining notes are on the crystal's structure and ground state.", "r²SCAN can give a metal moments that are too large, or that the real one lacks, and can choose the wrong order."], "values": {"log_moment_slope_with_log_volume": -0.03, "hydrostatic_bulk_modulus_GPa": 105}, "structure": {"cell": {"a": 3.996, "c": 15.864}, "sites": [["Y", "4e", 0, 0, 0.1761], ["Nb", "4c", 0, 0.5, 0], ["Ge", "4e", 0, 0, 0.376]], "relaxed_in": "r²SCAN", "starting_structure": "a calculated one from the Alexandria database"}, "ground_state": {"method": "r²SCAN", "program": "dft", "energy_above_hull_meV_per_atom": 31, "magnetic_order": "antiferromagnetic"}, "notes_on_the_results": {"notes": ["With 2% less and more volume (steps of 0.02 in ln V), and the shape and atoms relaxed, in the same magnetic order, the pressure changes by +2.19 and −2.00 GPa, which is a bulk modulus of 105 GPa. Each 1% of volume changes a by 0.31% and c by 0.37%.", "The integral of the spin density's size, which is 0.20 μB per atom, changes by 0.00% when squeezed and by −0.11% when stretched, so d ln m/d ln V is −0.03.", "The remaining notes are on the crystal's structure and ground state.", "The crystal lies 31 meV per atom above another structure of this formula, one from OQMD in space group P4/nmm."]}, "run_times": {"this_property": ["r²SCAN relaxation in a fixed cell, 5 runs (12 atoms, 392 k-points, spin-polarised): from 36 s (1 step) to 79 s (4 steps) on 16 vCPUs (Intel Xeon), summing to 4.4 min."]}}